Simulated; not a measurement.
{"formula": "ErPdGe", "space_group": "Imm2", "property": "electric field gradients and quadrupole couplings", "method": {"name": "r²SCAN", "program": "our DFT code", "known_error": "In our tests on 74 crystals, 83 quadrupole couplings of various elements lay typically 10% from the measured ones, and within 25% four times in five, though small ones can be far off."}, "notes": ["The gradients are for atoms at rest. Vzz is the tensor's principal value of largest size. A coupling is the size of eQVzz/h, for the isotope's tabulated quadrupole moment Q (Stone, IAEA, INDC(NDS)-0833, 2021). A site's number counts its element's sites in the structure's order.", "In our tests on five metals of lanthanides with 4f in the core, each relaxed in both codes, our DFT code's and VASP's gradients at atoms other than the lanthanide and Pt differed by up to a quarter, and small ones and their asymmetries by more.", "Any hyperfine field from the 4f moments of Er is left out.", "The remaining notes are on the crystal's structure and ground state.", "Er is calculated as trivalent, with its 4f electrons held in the core, so their moment and levels are left out. Its PAW file is pslibrary's, regenerated with an added f projector that was set by agreement with VASP."], "caution": "Some of these results are doubtful; see the notes after them.", "values": {"sites": {"Er1": {"Vzz_1e21_V_per_m2": null}, "Er2": {"Vzz_1e21_V_per_m2": null}, "Er3": {"Vzz_1e21_V_per_m2": null}, "Er4": {"Vzz_1e21_V_per_m2": null}, "Pd1": {"Vzz_1e21_V_per_m2": 4.48, "asymmetry": 0.24, "isotope": "105Pd", "quadrupole_coupling_size_MHz": 71.4, "highest_NQR_line_MHz": 21.2}, "Pd2": {"Vzz_1e21_V_per_m2": 9.03, "asymmetry": 0.16, "isotope": "105Pd", "quadrupole_coupling_size_MHz": 144, "highest_NQR_line_MHz": 43.0}, "Pd3": {"Vzz_1e21_V_per_m2": 14.1, "asymmetry": 0.11, "isotope": "105Pd", "quadrupole_coupling_size_MHz": 224, "highest_NQR_line_MHz": 67.2}, "Ge1": {"Vzz_1e21_V_per_m2": 10.2, "asymmetry": 0.22, "Vzz_axis": "towards a neighbouring Ge", "isotope": "73Ge", "quadrupole_coupling_size_MHz": 48.1, "highest_NQR_line_MHz": 7.99}, "Ge2": {"Vzz_1e21_V_per_m2": 5.28, "asymmetry": 0.12, "Vzz_axis": "at 77° to its shortest bond (to Pd)", "isotope": "73Ge", "quadrupole_coupling_size_MHz": 25.0, "highest_NQR_line_MHz": 4.16}, "Ge3": {"Vzz_1e21_V_per_m2": 8.8, "asymmetry": 0.04, "Vzz_axis": "at 72° to its shortest bond (to Pd)", "isotope": "73Ge", "quadrupole_coupling_size_MHz": 41.7, "highest_NQR_line_MHz": 6.95}}}, "structure": {"cell": {"a": 4.351, "b": 20.725, "c": 7.548}, "sites": [["Er", "2a", 0, 0, 0], ["Er", "2b", 0, 0.5, 0.0815], ["Er", "4d", 0, 0.1671, 0.0736], ["Er", "4d", 0, 0.3333, 0.9989], ["Pd", "4d", 0, 0.1045, 0.7061], ["Pd", "4d", 0, 0.2673, 0.3653], ["Pd", "4d", 0, 0.4274, 0.7105], ["Ge", "4d", 0, 0.0649, 0.3797], ["Ge", "4d", 0, 0.2363, 0.6943], ["Ge", "4d", 0, 0.407, 0.3781]], "relaxed_in": "r²SCAN", "starting_structure": "a calculated one from the Materials Project"}, "ground_state": {"method": "r²SCAN", "program": "our DFT code", "energy_above_hull_meV_per_atom": 0, "magnetic_order_without_4f_moments": "none"}, "notes_on_the_results": {"notes": ["In 10²¹ V/m², Vzz comes out as +3.47 (asymmetry 0.14) at Er1, +3.47 (asymmetry 0.78) at Er2, +4.81 (asymmetry 0.40) at Er3 and −1.17 (asymmetry 0.83) at Er4. That isn't given as a value, since the 4f electrons are frozen as a round shell, which leaves out their own gradient.", "By Löwdin's projections, Ge1's p orbital along the axis of Vzz holds 0.90 electrons, and the two across it 1.11 each on average; Ge2's p orbital along the axis of Vzz holds 1.05 electrons, and the two across it 1.11 each on average; Ge3's p orbital along the axis of Vzz holds 0.99 electrons, and the two across it 1.11 each on average. These counts move charge from anions to cations, so they compare only between sites with like neighbours, and to about 0.03 electron. In our tests such counts followed large changes of a gradient, but not always those of about 10%.", "The gradient at Pd1, Pd2 and Pd3 is what is left of large parts that cancel. In our repeats of gradients over 0.3 × 10²¹ V/m² that passed our other checks, our DFT code's and VASP's sizes differed by over a quarter at 3 of 36 sites of Pd and 12 of 55 of Pt.", "At Pd1, Pd2 and Pd3, a coarser mesh of k-points may change the gradient by up to a quarter, or by 0.04 × 10²¹ V/m² where it is small.", "Where the asymmetry is near 1, Vzz's sign and axis say little."]}, "run_times": {"this_property": ["Our DFT code, r²SCAN single point with electric field gradients, 2 runs (18 atoms): 43 s (288 k-points) and 75 s (675 k-points) on 16 vCPUs (AMD EPYC).", "Our DFT code, r²SCAN single point (18 atoms, 288 k-points): 57 s on 16 vCPUs (AMD EPYC).", "Together these used 47 vCPU-minutes."]}}